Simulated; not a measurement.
{"formula": "Cu2SiTe3", "space_group": "Cc", "property": "point defect", "of": {"defect": "interstitial H"}, "method": {"name": "r²SCAN+rVV10 supercell at one k-point, searched from several starting structures in PBEsol, corrected for its size, and set against HSE06's band edges", "program": "VASP 6.6.1, with our DFT code for the band edges and the permittivity, and pydefect 0.10.1 for the correction", "known_error": "Hydrogen's levels were 0.07 eV from measured ones on average in eight semiconductors; formation energies were 0.5 eV off for Schottky and Frenkel pairs, nearly all in halides, and a like calculation of neutral oxygen vacancies was 0.8 eV off."}, "notes": ["Charges from +1 to −1 were calculated, in a supercell of 48 atoms whose images lie 11.0 Å apart. There, at one mean-value k-point, away from Γ, VASP relaxed twelve defect structures with PBEsol, and then, with r²SCAN+rVV10, the best at each charge that the defect held. A relaxation stops, often at its first step in the second functional, once it is predicted to gain under 4 meV more in the first or 8 meV in the second, and that gain is counted. One that runs out of steps may have up to 50 meV left. The size correction (after Kumagai and Oba) uses a static permittivity of 11.8 to 14.0 by axis, from our DFT code's perturbation theory with r²SCAN. That functional gives this crystal a direct gap of only 0.52 eV, so the permittivity is a rough one, from a coarse k-mesh that avoids the points of high symmetry.", "H₂ is taken as no richer than at 1000 K and 1 bar, and all else is at 0 K.", "Only its likeliest places were calculated, so a lower one may have been missed. Only the nearest neighbours are listed, so longer bonds may be left out.", "The remaining notes are on the crystal's structure and ground state.", "The ground state's two gaps alone don't show whether spin–orbit coupling has inverted the bands.", "r²SCAN+rVV10 puts Cu's and Ag's filled d levels too high, so such a compound's gap is typically 0.6 to 1.1 eV too narrow, and can close.", "With spin–orbit coupling a gap in r²SCAN+rVV10 is usually too narrow, unless the bands are inverted, so it needn't be nearer the real one than the gap without."], "caution": "The crystal's structure or ground state is in some doubt; see the notes after the results.", "values": {"host_band_gap_eV": 0.87, "stable_charges": [0, -1], "transition_levels": [{"charges": "0/-1", "above_valence_band_eV": 0.03, "below_conduction_band_eV": 0.84, "kind": "shallow acceptor"}], "formation_energy_with_fermi_level_at_valence_band_top_eV": {"+1": 1.65, "0": 1.39, "-1": 1.41}, "formation_energy_with_fermi_level_in_mid_gap_eV": 0.98, "growth_for_these_energies": {"favours_the_defect": "most", "chemical_potentials_from_elements_at_0_K_eV": {"H": -0.71}, "in_equilibrium_with": ["H₂ gas at 1000 K and 1 bar"]}}, "structure": {"cell": {"a": 7.191, "b": 12.532, "c": 7.208, "beta": 108.97}, "sites": [["Cu", "4a", 0, 0.0851, 0], ["Cu", "4a", 0.0127, 0.2534, 0.5045], ["Si", "4a", 0.0219, 0.415, 0.0201], ["Te", "4a", 0.3799, 0.084, 0.1345], ["Te", "4a", 0.3858, 0.2481, 0.6329], ["Te", "4a", 0.391, 0.4151, 0.1265]], "relaxed_in": "r²SCAN+rVV10", "starting_structure": "a calculated one from the Materials Project"}, "ground_state": {"method": "r²SCAN+rVV10", "program": "our DFT code", "energy_above_hull_meV_per_atom": 21, "magnetic_order": "none"}, "notes_on_the_results": {"notes": ["Aligned by the mean electrostatic potential, HSE06's valence-band top lies 0.38 eV below r²SCAN+rVV10's, and its conduction-band bottom 0.09 eV above r²SCAN+rVV10's, whose gap is 0.41 eV with the supercell's settings. These values leave out spin–orbit coupling, which narrows the ground state's gap by 0.15 eV. Unless it is said below, a deep level stays put while those edges move, so its depth changes by that edge's shift.", "The level (0/−1) is shallow: no deeper state of its hole was found by a search that began in PBEsol, and a hydrogen-like model with a calculated band mass of 0.32 free-electron masses binds it by roughly 0.027 eV. No positive state was found to be stable in the gap (though the crossing (+1/−1) lies only 0.12 eV inside the valence band).", "At a charge of −1, it has 1 Si at 1.46 Å, and one Si atom has moved 0.9 Å towards it.", "At a charge of +1 it or the atoms near it can rearrange, but the best such structure that was found misses being stable by 0.26 eV where it comes nearest: it has 1 Cu at 1.54 Å.", "The remaining notes are on the crystal's structure and ground state.", "Only estimates put some other structures of this formula higher, so one may still be lower. They rest on stored DFT results in our DFT code's r²SCAN, shifted by a fit to the scale of our DFT code's r²SCAN+rVV10. Only the shift depends on structures that a learned potential relaxed."]}, "run_times": {"this_property": ["Our DFT code, r²SCAN single point (12 atoms, 36 k-points): 15 s on 4 vCPUs (Intel Xeon 6975P-C).", "Our DFT code, r²SCAN single point (12 atoms, 135 k-points): 18 s on 16 vCPUs (AMD EPYC).", "Our DFT code, r²SCAN single point with band energies (12 atoms, 80 k-points, bands at 146 k-points): 3 s on one H100 GPU.", "Our DFT code, r²SCAN single point with band energies (12 atoms, 80 k-points, bands at 37 k-points): 42 s on 4 vCPUs (Intel Xeon Platinum 8488C).", "Our DFT code, r²SCAN single point with band energies (12 atoms, 80 k-points, bands at 15 k-points): 9 s on 16 vCPUs (AMD EPYC).", "Our DFT code, HSE06 single point with band energies (12 atoms, 60 k-points, bands at 4 k-points): 4.3 min on 16 vCPUs (AMD EPYC).", "Our DFT code, HSE06 single point (12 atoms, 60 k-points): 3.3 min on 16 vCPUs (AMD EPYC).", "Our DFT code, r²SCAN single point with band energies (12 atoms, 4×4×4 k-mesh, bands at 4 k-points): 17 s on 4 vCPUs (Intel Xeon 6975P-C).", "Our DFT code, r²SCAN DFPT permittivity and Born charges with their ground state (12 atoms, 3×3×3 k-mesh): 14 min on 4 vCPUs (Intel Xeon 6975P-C).", "Our DFT code, r²SCAN DFPT Γ-point phonons with their ground state (12 atoms, 3×3×3 k-mesh): 40 min on 16 vCPUs (Intel Xeon).", "pydefect, finite-size charge corrections, 12 runs: 2 to 4 s each on 4 vCPUs, summing to 42 s.", "Its runs, timed or not, include those on the perfect crystal, and any on an element, but not those behind its hull of competing phases."]}}